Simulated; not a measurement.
{"series": "Ir through openings in monolayer 1H-WSe₂", "what_changes": "the opening", "about": "These values are gathered from the members' own records, and the series may have further members that aren't given here. A pair of members is compared in the methods that have both. The methods disagree on it if two put it in opposite orders, each by more than any stated margin, and it's otherwise too close to tell if one is within that margin. Signs are counted likewise. A percentage is null where the mean size is within the margin. Agreement between methods doesn't show that they're right.", "quantities": [{"quantity": "the barrier for one neutral atom to pass through, from where it lands on the upper face (0 where it falls into the opening; a low one can hide a deep trap, as it leaves out the energy to get away), in eV", "methods_and_checks": ["Plane-wave PAW DFT in our DFT code, on a neutral, free-standing sheet. r²SCAN+rVV10 (in TaS₂ and NbS₂, rev-vdW-DF2) relaxed the minima and paths, which the learned potential PET-MAD-S 1.6 proposed, and the other functionals are single points at its structures. The barriers are unchecked, as we found no measured one for a metal's passage through a known opening. Against related measurements, mostly on supported sheets or bulk crystals, r²SCAN+rVV10 missed two of our marks. Taking a top under the free atom's energy plus 0.3 eV as passable, it gave 4 of 5 reported outcomes (3 of them inferred with DFT's help), but not the only one that was blocked, Au at bilayer silica. For K on graphene it gave a binding 46% (0.46 eV) stronger, and a height just over 7% lower, than those on graphite, against marks of 25% and 7%. It met our marks on 6 bond lengths in graphene's holes (1.2% off on average; 4 are EXAFS fits of N-doped carbon powders) and on adatoms' sites and magnetism (5 of 6 right, but not Co's site). The search can miss a lower path or minimum. A second one, with other random starts and twice the effort, moved 5 of 58 random cases' barriers by over 0.1 eV: one down by 0.4 eV (53%), and four up by 8 to 14%. Another learned potential led DFT to a barrier over 0.1 eV lower in 2 of 27 (by 4 to 5%), and to such a deeper minimum in 1 of 28 (by 7% of its binding). Cells about twice as large moved 10 barriers by 0.05 eV on average (1.5% of their mean, but 45% of the smallest), and their binding energies by up to 7%, though the cases that depend most on the k-mesh weren't among them. In 4 cases VASP, on the same structures, differed by up to 0.02 eV in the barrier (at most 8%) and up to 0.13 eV in the binding energy (29% of that one)."], "members": [{"member": "O in place of one Se of the upper face", "note": "A trap lies on the path, out of which the atom has to climb about 2.0 eV in r²SCAN+rVV10, more than the barrier from above. On the way from below the atom meets a trap, out of which it has to climb about 1.7 eV in r²SCAN+rVV10, more than the barrier from that side. The program couldn't confirm that the top is a first-order saddle.", "r²SCAN+rVV10": 1.33, "HSE06+rVV10": 1.09, "rev-vdW-DF2": 1.42, "RPBE": 1.6}, {"member": "no defect", "note": "A trap lies on the path, out of which the atom has to climb about 1.5 eV in r²SCAN+rVV10, more than the barrier from above.", "r²SCAN+rVV10": 1.35, "HSE06+rVV10": 1.37, "rev-vdW-DF2": 1.36, "RPBE": 1.71}, {"member": "one Se vacancy in the upper face", "note": "On the way from below the atom meets a trap, out of which it has to climb about 0.9 eV in r²SCAN+rVV10, more than the barrier from that side.", "r²SCAN+rVV10": 3.48, "HSE06+rVV10": 3.6, "rev-vdW-DF2": 3.35, "RPBE": 3.16}, {"member": "one W vacancy", "note": "A trap lies on the path, out of which the atom has to climb about 4.5 eV in r²SCAN+rVV10, more than the barrier from above. On the way from below the atom meets a trap, out of which it has to climb about 4.5 eV in r²SCAN+rVV10, more than the barrier from that side. In r²SCAN+rVV10 the opening holds the atom 7.3 eV more tightly than the perfect sheet does, so getting away costs more than passing.", "r²SCAN+rVV10": 0.12, "HSE06+rVV10": 0.2, "rev-vdW-DF2": 0.11, "RPBE": 0.14}, {"member": "two Se vacancies, one in each face and as close as they can be", "note": "In r²SCAN+rVV10 the opening holds the atom 2.9 eV more tightly than the perfect sheet does, so getting away costs more than passing.", "r²SCAN+rVV10": 0.69, "HSE06+rVV10": 0.84, "rev-vdW-DF2": 0.8, "RPBE": 1.08}, {"member": "two neighbouring Se vacancies in the upper face", "note": "On the way from below the atom meets a trap, out of which it has to climb about 0.6 eV in r²SCAN+rVV10, more than the barrier from that side.", "r²SCAN+rVV10": 3.65, "HSE06+rVV10": 3.83, "rev-vdW-DF2": 3.48, "RPBE": 3.31}, {"member": "a vacancy of one W and three of its Se neighbours (cut from the upper face)", "note": "A negative barrier means that those single points put the top's structure under the landing's, so that they show no barrier at that structure. In r²SCAN+rVV10 the opening holds the atom 5.3 eV more tightly than the perfect sheet does, so getting away costs more than passing.", "r²SCAN+rVV10": 0.12, "HSE06+rVV10": 0.23, "rev-vdW-DF2": 0.0, "RPBE": -0.05}, {"member": "two neighbouring empty Se columns", "note": "In r²SCAN+rVV10 the cell's moment is 3 μB at the upper landing and 1 at the top, so the barrier assumes that the spin changes freely on the way. In r²SCAN+rVV10 the opening holds the atom 4.1 eV more tightly than the perfect sheet does, so getting away costs more than passing. The top is a crossing of two electronic states, and not a smooth saddle. Other functionals would put that crossing elsewhere, so their single points there are probably too low.", "r²SCAN+rVV10": 0.12, "HSE06+rVV10": 0.11, "rev-vdW-DF2": 0.05, "RPBE": 0.13}, {"member": "a vacancy of one W and all its six Se neighbours", "note": "From above the atom relaxes as far as it does from below, so no barrier was found on the way in. What holds it back is the depth of its minimum. In r²SCAN+rVV10 the opening holds the atom 5.7 eV more tightly than the perfect sheet does, so getting away costs more than passing. ", "r²SCAN+rVV10": 0.0}], "agreement": {"margin": 0.1, "all methods": {"on_each_member's_sign": {"agree": 6, "disagree": 0, "too_close_to_tell": 2}, "on_each_pair's_order": {"agree": 24, "disagree": 1, "too_close_to_tell": 3}}, "HSE06+rVV10 against r²SCAN+rVV10": {"on_each_member's_sign": {"agree": 8, "disagree": 0}, "on_each_pair's_order": {"agree": 24, "disagree": 0, "too_close_to_tell": 4}, "mean_difference": 0.0513, "mean_absolute_difference_as_percent_of_the_mean_size": 8.4, "mean_absolute_difference_in_changes_between_members_as_percent_of_their_mean_size": 8.9}, "rev-vdW-DF2 against r²SCAN+rVV10": {"on_each_member's_sign": {"agree": 6, "disagree": 0, "too_close_to_tell": 2}, "on_each_pair's_order": {"agree": 24, "disagree": 0, "too_close_to_tell": 4}, "mean_difference": -0.0362, "mean_absolute_difference_as_percent_of_the_mean_size": 6.5, "mean_absolute_difference_in_changes_between_members_as_percent_of_their_mean_size": 7.7}, "RPBE against r²SCAN+rVV10": {"on_each_member's_sign": {"agree": 7, "disagree": 0, "too_close_to_tell": 1}, "on_each_pair's_order": {"agree": 24, "disagree": 0, "too_close_to_tell": 4}, "mean_difference": 0.0275, "mean_absolute_difference_as_percent_of_the_mean_size": 17.3, "mean_absolute_difference_in_changes_between_members_as_percent_of_their_mean_size": 21.5}}}, {"quantity": "the atom's binding energy in the deepest minimum that was found at the opening with the sheet's atoms in their places, from the free atom (positive where it binds), in eV", "methods_and_checks": ["Plane-wave PAW DFT in our DFT code, on a neutral, free-standing sheet. r²SCAN+rVV10 (in TaS₂ and NbS₂, rev-vdW-DF2) relaxed the minima and paths, which the learned potential PET-MAD-S 1.6 proposed, and the other functionals are single points at its structures. The barriers are unchecked, as we found no measured one for a metal's passage through a known opening. Against related measurements, mostly on supported sheets or bulk crystals, r²SCAN+rVV10 missed two of our marks. Taking a top under the free atom's energy plus 0.3 eV as passable, it gave 4 of 5 reported outcomes (3 of them inferred with DFT's help), but not the only one that was blocked, Au at bilayer silica. For K on graphene it gave a binding 46% (0.46 eV) stronger, and a height just over 7% lower, than those on graphite, against marks of 25% and 7%. It met our marks on 6 bond lengths in graphene's holes (1.2% off on average; 4 are EXAFS fits of N-doped carbon powders) and on adatoms' sites and magnetism (5 of 6 right, but not Co's site). The search can miss a lower path or minimum. A second one, with other random starts and twice the effort, moved 5 of 58 random cases' barriers by over 0.1 eV: one down by 0.4 eV (53%), and four up by 8 to 14%. Another learned potential led DFT to a barrier over 0.1 eV lower in 2 of 27 (by 4 to 5%), and to such a deeper minimum in 1 of 28 (by 7% of its binding). Cells about twice as large moved 10 barriers by 0.05 eV on average (1.5% of their mean, but 45% of the smallest), and their binding energies by up to 7%, though the cases that depend most on the k-mesh weren't among them. In 4 cases VASP, on the same structures, differed by up to 0.02 eV in the barrier (at most 8%) and up to 0.13 eV in the binding energy (29% of that one)."], "members": [{"member": "O in place of one Se of the upper face", "note": "The program couldn't confirm that the top is a first-order saddle.", "r²SCAN+rVV10": 3.03, "HSE06+rVV10": 2.95, "rev-vdW-DF2": 3.23, "RPBE": 1.91}, {"member": "no defect", "r²SCAN+rVV10": 2.7, "HSE06+rVV10": 2.55, "rev-vdW-DF2": 2.94, "RPBE": 1.7}, {"member": "one Se vacancy in the upper face", "r²SCAN+rVV10": 5.9, "HSE06+rVV10": 5.8, "rev-vdW-DF2": 6.07, "RPBE": 4.81}, {"member": "one W vacancy", "r²SCAN+rVV10": 9.84, "HSE06+rVV10": 10.34, "rev-vdW-DF2": 9.75, "RPBE": 8.46}, {"member": "two Se vacancies, one in each face and as close as they can be", "r²SCAN+rVV10": 5.41, "HSE06+rVV10": 5.37, "rev-vdW-DF2": 5.63, "RPBE": 4.45}, {"member": "two neighbouring Se vacancies in the upper face", "r²SCAN+rVV10": 6.23, "HSE06+rVV10": 6.12, "rev-vdW-DF2": 6.36, "RPBE": 5.1}, {"member": "a vacancy of one W and three of its Se neighbours (cut from the upper face)", "r²SCAN+rVV10": 7.82, "HSE06+rVV10": 7.79, "rev-vdW-DF2": 8.0, "RPBE": 6.99}, {"member": "two neighbouring empty Se columns", "note": "The top is a crossing of two electronic states, and not a smooth saddle. Other functionals would put that crossing elsewhere, so their single points there are probably too low.", "r²SCAN+rVV10": 6.62, "HSE06+rVV10": 6.52, "rev-vdW-DF2": 6.57, "RPBE": 5.16}, {"member": "a vacancy of one W and all its six Se neighbours", "r²SCAN+rVV10": 8.28, "HSE06+rVV10": 8.07, "rev-vdW-DF2": 8.38, "RPBE": 7.34}], "agreement": {"margin": 0.1, "all methods": {"on_each_member's_sign": {"agree": 9, "disagree": 0}, "on_each_pair's_order": {"agree": 35, "disagree": 0, "too_close_to_tell": 1}}, "HSE06+rVV10 against r²SCAN+rVV10": {"on_each_member's_sign": {"agree": 9, "disagree": 0}, "on_each_pair's_order": {"agree": 36, "disagree": 0}, "mean_difference": -0.0356, "mean_absolute_difference_as_percent_of_the_mean_size": 2.4, "mean_absolute_difference_in_changes_between_members_as_percent_of_their_mean_size": 6.7}, "rev-vdW-DF2 against r²SCAN+rVV10": {"on_each_member's_sign": {"agree": 9, "disagree": 0}, "on_each_pair's_order": {"agree": 36, "disagree": 0}, "mean_difference": 0.122, "mean_absolute_difference_as_percent_of_the_mean_size": 2.5, "mean_absolute_difference_in_changes_between_members_as_percent_of_their_mean_size": 4.8}, "RPBE against r²SCAN+rVV10": {"on_each_member's_sign": {"agree": 9, "disagree": 0}, "on_each_pair's_order": {"agree": 35, "disagree": 0, "too_close_to_tell": 1}, "mean_difference": -1.1, "mean_absolute_difference_as_percent_of_the_mean_size": 17.8, "mean_absolute_difference_in_changes_between_members_as_percent_of_their_mean_size": 8.6}}}]}